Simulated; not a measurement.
{"material": "amorphous SiO₂/largely crystalline HfO₂ with an oxide layer of 50% P and 50% V, at 10.9×10¹⁴ cations/cm²", "family": "thinner and thicker dipole layers between amorphous silica and largely crystalline hafnia", "design": {"dopant": "P", "codopant": "V", "share": 50, "cations": 12}, "added_cations_1e14_per_cm2": {"P": 5.44, "V": 5.44}, "method": "Learned potentials made this structure. NEP89 quenched the two films, and PET-MAD relaxed them, and then, with every mass set to 25 u, melted the middle of the stack at 5000 K, held it at 3200 K for 4.5 ps, cooled it to 1400 K in 9 ps and then to 100 K, and relaxed it. r²SCAN at 500 eV (PAW, Γ point, dipole correction) then relaxed it for up to 12 steps, towards 0.12 eV/Å. Atoms tagged 0 stayed where the potentials put them, and those tagged 2 moved as one body. The undoped stacks' and crystalline oxides' values were calculated beforehand in the DFT code, with the same PAW files. A threshold shift is the vacuum step of a blank, which is the same stack with a layer of HfO₂, less this stack's. In trials with P alone, at eight cations a cell, no chain of bonds joined the silica to the hafnia in 3 of 16 cells. The shift of such a cell is that of two separate faces with the oxide between them, and not of a bonded gate stack. The blank's layer has as many cations as this one. What HSE06 adds to the blank is taken from a blank with eight. No cell was tested for whether bonds still join the silica to the hafnia.", "check_against_measurements": "At this dose the method failed its check. With La, Al and Y, mean shifts from the blank were 0.37 V off, where predicting no shift gives 0.29, though the three came out in the measured order. From the stack with no layer, which wasn't the check's zero, they were 0.20 V off. The measured values were interpolated or scaled from other doses, and the other elements and quantities are unchecked at this one. No measured shift was compared for P. No measured shift was compared for V.", "limits": "There is no silicon channel, gate metal or fixed charge, and the layer was put at the interface by hand. The potentials have no explicit long-range electrostatics. PET-MAD's energies favour large dipoles more than r²SCAN's do, so it probably exaggerates differences between layers. The slab's free faces can set its gap. The melt's height is fixed by an assumed volume for each oxide, which the added thickness mostly repeats.", "note": "This is one small glass. Its step scatters from glass to glass by 0.6 to 1.2 V, depending on the layer, so only the mean of many is a prediction. A state's shares are as the DFT code divides it among the atoms, and another division would give other shares.", "zero_of_the_shifts": "The blank only adds HfO₂ to HfO₂, which should shift nothing, yet its vacuum step lies 0.41 ± 0.05 V from that of the stack with no layer, for an unknown cause. So the zero of these shifts is unsure by about that much, and those from the blank were mostly more negative than the measured ones.", "r2SCAN": {"vacuum_step_hafnia_less_silica_eV": -1.082, "slab_gap_eV": 1.799, "highest_filled_state_shares": {"O": 0.94, "Si": 0.0, "Hf": 0.02, "V": 0.0, "P": 0.04}, "lowest_empty_state_shares": {"O": 0.23, "Si": 0.0, "Hf": 0.01, "V": 0.74, "P": 0.02}, "threshold_shift_V": -0.943, "largest_force_left_eV_per_angstrom": 0.259, "dopants": {"P": {"effective_coordination_number": 3.91, "oxygen_bond_angstrom": 1.534, "share_of_its_oxygens_on_Si": 0.09, "share_of_its_oxygens_on_Hf": 0.39}, "V": {"effective_coordination_number": 3.65, "oxygen_bond_angstrom": 1.709, "share_of_its_oxygens_on_Si": 0.12, "share_of_its_oxygens_on_Hf": 0.33}}, "Si_O_Si_bridges": 45, "oxygens_on_one_Si": 6, "O_O_bonds": 0}, "structure_from_the_learned_potentials": {"cell_angstrom": [10.5, 10.5, 32.0], "elements": "O Si Si Si O O O Si O O O O O O O Si O O Si Si O O Si O O Si O O Si O Si O Si O Si O O O Si O O O O O Si Si O O O Si O O O O Si O O Si O O O O O Si O Si O Si Si Si O O O O O Hf O Hf O O Hf Hf Hf Hf Hf O O O Hf O O O O Hf O Hf O O O O O O O O O O O O O Hf O Hf Hf O Hf Hf O O O O Hf Hf O O O Hf O O Hf O Hf Hf Hf O O O Hf O O O O Hf O O O O V V O P P O O V V O O O O O O V P O O O O O O O O O O P O O O P O O O O O P O V", "tags": "111010100110101011000100100011101000011111101111011010101000010100111010111121111111212121222221221212221222122122211111211122211122221122122121111111111111111111111111111111111111111111", "positions_angstrom": [[9.388, 7.405, 15.141], [6.159, 9.957, 10.145], [0.762, 10.147, 11.118], [6.634, 8.382, 7.499], [5.309, 3.43, 10.763], [3.826, 2.789, 8.814], [7.342, 9.989, 11.261], [9.465, 2.589, 8.267], [0.504, 2.255, 7.803], [6.199, 8.296, 12.922], [0.117, 8.841, 10.435], [0.215, 10.23, 7.761], [4.334, 9.96, 13.05], [9.564, 5.928, 6.08], [5.606, 0.948, 9.803], [0.152, 10.073, 6.125], [0.093, 3.683, 11.671], [6.181, 5.817, 11.408], [8.408, 1.641, 5.83], [4.251, 2.934, 7.275], [5.741, 6.997, 7.501], [3.616, 1.563, 11.43], [5.97, 5.375, 7.422], [7.142, 5.053, 6.358], [4.93, 9.074, 10.693], [5.689, 0.572, 6.092], [8.088, 7.968, 6.956], [10.138, 7.206, 8.39], [9.127, 3.053, 11.362], [0.074, 5.808, 13.257], [5.517, 4.938, 10.208], [8.391, 1.663, 7.465], [3.047, 6.475, 10.88], [6.766, 9.087, 8.941], [2.854, 0.858, 6.138], [1.548, 0.157, 5.466], [4.211, 0.313, 5.422], [1.07, 0.778, 9.977], [0.414, 7.379, 9.797], [9.721, 1.831, 17.155], [2.047, 7.25, 9.843], [8.152, 10.174, 13.698], [2.165, 5.339, 11.655], [4.683, 4.481, 6.975], [7.574, 9.106, 12.612], [3.159, 0.482, 12.611], [10.315, 0.166, 12.303], [9.17, 2.431, 9.863], [3.076, 2.492, 6.213], [6.986, 4.974, 12.525], [10.351, 6.148, 10.691], [6.43, 4.784, 8.858], [8.74, 7.968, 12.51], [9.149, 4.119, 7.871], [4.743, 8.616, 12.244], [2.651, 0.53, 7.748], [2.162, 9.931, 11.859], [9.586, 7.378, 6.857], [9.504, 0.503, 5.432], [8.792, 3.213, 5.431], [6.974, 1.133, 5.242], [4.135, 5.731, 9.929], [6.045, 9.573, 6.586], [4.535, 2.126, 10.193], [5.433, 1.809, 7.129], [8.686, 4.574, 6.377], [8.642, 2.026, 12.505], [9.25, 0.789, 13.321], [0.564, 5.225, 11.826], [1.196, 0.878, 8.382], [8.027, 4.209, 11.569], [10.424, 8.464, 5.959], [8.493, 2.049, 23.126], [8.403, 9.099, 20.87], [0.129, 10.229, 22.113], [6.372, 5.439, 22.743], [10.174, 1.28, 24.943], [3.232, 3.541, 22.515], [0.803, 1.644, 19.452], [9.819, 6.058, 21.712], [2.627, 1.725, 15.902], [10.14, 1.591, 22.177], [10.189, 8.326, 22.171], [6.692, 8.684, 22.485], [6.674, 5.059, 26.332], [1.317, 2.61, 23.066], [4.925, 9.011, 26.696], [4.936, 2.532, 23.039], [4.925, 7.643, 25.226], [1.973, 5.203, 22.668], [3.169, 3.808, 24.746], [6.673, 6.527, 24.937], [10.177, 3.808, 24.749], [10.173, 5.057, 26.335], [3.171, 1.279, 24.94], [9.401, 4.864, 19.971], [4.92, 3.762, 26.696], [1.426, 9.008, 26.698], [4.428, 5.235, 22.47], [10.172, 6.527, 24.941], [4.957, 7.718, 23.154], [1.425, 3.761, 26.708], [1.422, 0.95, 26.758], [8.423, 0.954, 26.757], [9.71, 10.066, 18.94], [8.42, 6.206, 26.755], [6.68, 3.806, 24.748], [4.924, 0.952, 26.75], [10.144, 3.518, 21.355], [4.924, 2.393, 25.225], [6.681, 9.056, 24.743], [6.609, 2.021, 21.93], [1.423, 7.642, 25.223], [1.422, 6.204, 26.756], [8.424, 7.644, 25.224], [0.135, 4.705, 22.873], [8.962, 3.596, 15.502], [1.373, 7.65, 23.091], [0.231, 4.485, 18.648], [6.168, 7.103, 18.788], [10.173, 10.304, 26.329], [3.17, 7.017, 22.365], [5.359, 3.932, 18.351], [1.33, 6.704, 18.036], [3.175, 6.528, 24.941], [6.676, 10.308, 26.328], [10.176, 9.057, 24.742], [3.197, 8.978, 21.449], [4.074, 2.37, 19.195], [8.454, 7.947, 23.185], [1.423, 2.395, 25.232], [8.425, 2.397, 25.23], [3.172, 10.304, 26.328], [8.428, 3.762, 26.707], [6.416, 0.062, 22.171], [6.739, 6.86, 21.553], [3.172, 5.056, 26.333], [6.677, 1.278, 24.938], [7.267, 10.373, 18.988], [4.925, 6.204, 26.758], [8.427, 9.011, 26.699], [1.685, 4.73, 17.273], [3.173, 9.056, 24.741], [7.01, 2.216, 17.196], [7.39, 5.645, 17.149], [5.27, 9.337, 17.262], [1.846, 7.461, 19.406], [0.277, 0.826, 18.192], [3.719, 7.368, 12.071], [9.929, 2.527, 15.749], [3.25, 6.331, 15.699], [0.532, 7.988, 20.313], [5.73, 2.112, 20.208], [6.881, 3.931, 17.739], [5.738, 2.011, 16.007], [7.89, 3.87, 19.068], [7.756, 8.222, 17.485], [3.12, 3.282, 20.597], [9.951, 1.336, 14.712], [7.687, 5.755, 13.733], [4.393, 5.578, 14.666], [6.21, 8.94, 18.429], [5.092, 4.224, 14.653], [6.146, 3.955, 15.738], [5.806, 4.071, 13.3], [5.174, 9.131, 19.991], [3.374, 7.749, 15.397], [4.389, 1.302, 16.897], [8.645, 6.542, 19.121], [2.88, 8.871, 18.955], [2.58, 1.111, 13.991], [3.488, 0.527, 19.914], [2.824, 6.496, 20.416], [8.493, 10.289, 19.905], [1.544, 0.471, 17.085], [7.261, 4.035, 21.822], [1.924, 5.565, 15.394], [7.547, 6.832, 18.113], [6.241, 1.09, 14.85], [8.653, 1.136, 20.64], [4.159, 3.025, 14.914], [3.575, 5.723, 17.085], [2.763, 3.081, 17.607], [3.686, 9.542, 20.126], [0.929, 3.016, 15.823], [9.165, 6.755, 13.729]]}, "structure_after_r2SCAN": {"cell_angstrom": [10.5, 10.5, 32.0], "elements": "O Si Si Si O O O Si O O O O O O O Si O O Si Si O O Si O O Si O O Si O Si O Si O Si O O O Si O O O O O Si Si O O O Si O O O O Si O O Si O O O O O Si O Si O Si Si Si O O O O O Hf O Hf O O Hf Hf Hf Hf Hf O O O Hf O O O O Hf O Hf O O O O O O O O O O O O O Hf O Hf Hf O Hf Hf O O O O Hf Hf O O O Hf O O Hf O Hf Hf Hf O O O Hf O O O O Hf O O O O V V O P P O O V V O O O O O O V P O O O O O O O O O O P O O O P O O O O O P O V", "tags": "111010100110101011000100100011101000011111101111011010101000010100111010111121111111212121222221221212221222122122211111211122211122221122122121111111111111111111111111111111111111111111", "positions_angstrom": [[9.466, 7.373, 15.053], [6.193, 9.978, 10.142], [0.776, 10.154, 11.104], [6.634, 8.382, 7.499], [5.29, 3.454, 10.73], [3.826, 2.789, 8.814], [7.386, 10.013, 11.253], [9.465, 2.589, 8.267], [0.504, 2.255, 7.803], [6.252, 8.316, 12.912], [0.103, 8.852, 10.437], [0.215, 10.23, 7.761], [4.309, 9.91, 13.066], [9.564, 5.928, 6.08], [5.658, 0.972, 9.788], [0.152, 10.073, 6.125], [0.142, 3.667, 11.623], [6.235, 5.861, 11.32], [8.408, 1.641, 5.83], [4.251, 2.934, 7.275], [5.741, 6.997, 7.501], [3.652, 1.524, 11.388], [5.97, 5.375, 7.422], [7.142, 5.053, 6.358], [4.965, 9.11, 10.713], [5.689, 0.572, 6.092], [8.088, 7.968, 6.956], [10.138, 7.206, 8.39], [9.172, 3.042, 11.334], [0.135, 5.77, 13.233], [5.504, 4.957, 10.178], [8.391, 1.663, 7.465], [3.064, 6.494, 10.849], [6.766, 9.087, 8.941], [2.854, 0.858, 6.138], [1.548, 0.157, 5.466], [4.211, 0.313, 5.422], [1.082, 0.786, 9.972], [0.416, 7.395, 9.793], [10.073, 1.704, 17.227], [2.052, 7.287, 9.84], [8.253, 10.156, 13.686], [2.207, 5.332, 11.606], [4.683, 4.481, 6.975], [7.627, 9.12, 12.593], [3.18, 0.45, 12.56], [10.374, 0.23, 12.299], [9.192, 2.382, 9.858], [3.076, 2.492, 6.213], [7.054, 4.99, 12.399], [10.38, 6.151, 10.687], [6.43, 4.784, 8.858], [8.778, 7.965, 12.454], [9.149, 4.119, 7.871], [4.781, 8.603, 12.25], [2.651, 0.53, 7.748], [2.18, 9.895, 11.816], [9.586, 7.378, 6.857], [9.504, 0.503, 5.432], [8.792, 3.213, 5.431], [6.974, 1.133, 5.242], [4.138, 5.759, 9.88], [6.045, 9.573, 6.586], [4.559, 2.125, 10.171], [5.433, 1.809, 7.129], [8.686, 4.574, 6.377], [8.688, 2.076, 12.539], [9.302, 0.818, 13.327], [0.614, 5.206, 11.788], [1.196, 0.878, 8.382], [8.085, 4.218, 11.446], [10.424, 8.464, 5.959], [9.069, 1.92, 22.733], [8.813, 8.925, 20.569], [0.627, 10.089, 21.779], [6.915, 5.241, 22.358], [10.741, 1.119, 24.571], [3.795, 3.379, 22.143], [1.171, 1.387, 19.566], [10.251, 5.93, 21.467], [2.881, 1.72, 15.804], [10.746, 1.472, 21.741], [10.725, 8.203, 21.928], [7.206, 8.529, 22.142], [7.241, 4.898, 25.959], [1.9, 2.441, 22.692], [5.492, 8.85, 26.324], [5.546, 2.437, 22.675], [5.492, 7.482, 24.853], [2.552, 5.044, 22.311], [3.737, 3.647, 24.373], [7.241, 6.366, 24.565], [10.744, 3.647, 24.376], [10.74, 4.896, 25.962], [3.739, 1.118, 24.568], [9.574, 4.692, 19.866], [5.488, 3.601, 26.324], [1.994, 8.846, 26.325], [4.987, 5.081, 22.028], [10.74, 6.366, 24.569], [5.479, 7.56, 22.78], [1.993, 3.6, 26.336], [1.99, 0.789, 26.386], [8.991, 0.793, 26.385], [10.136, 9.851, 18.673], [8.987, 6.044, 26.383], [7.248, 3.645, 24.376], [5.492, 0.791, 26.378], [10.674, 3.434, 21.06], [5.491, 2.232, 24.852], [7.248, 8.895, 24.37], [7.19, 1.82, 21.573], [1.99, 7.481, 24.85], [1.99, 6.043, 26.383], [8.992, 7.483, 24.851], [0.706, 4.603, 22.541], [9.13, 3.545, 15.828], [1.92, 7.465, 22.741], [0.474, 4.393, 18.522], [6.385, 6.936, 18.418], [10.741, 10.143, 25.956], [3.704, 6.839, 21.968], [5.879, 3.565, 17.808], [1.513, 6.66, 17.767], [3.743, 6.367, 24.569], [7.243, 10.147, 25.955], [10.743, 8.896, 24.369], [3.655, 8.817, 21.111], [4.593, 2.218, 18.859], [8.967, 7.808, 22.846], [1.99, 2.234, 24.86], [8.993, 2.236, 24.858], [3.74, 10.143, 25.955], [8.996, 3.601, 26.334], [6.865, -0.09, 21.824], [7.268, 6.684, 21.225], [3.74, 4.896, 25.96], [7.244, 1.118, 24.565], [7.698, 10.182, 18.648], [5.493, 6.043, 26.386], [8.994, 8.85, 26.326], [1.909, 4.643, 17.18], [3.74, 8.895, 24.368], [7.42, 1.789, 16.678], [7.675, 5.446, 16.837], [5.709, 9.302, 16.888], [2.214, 7.368, 19.081], [0.688, 0.692, 18.174], [3.774, 7.346, 12.043], [10.127, 2.45, 15.85], [3.542, 6.216, 15.648], [0.964, 7.921, 20.047], [6.233, 1.98, 19.896], [7.455, 3.63, 17.242], [5.991, 1.785, 15.736], [8.349, 3.537, 18.615], [8.079, 7.98, 17.201], [3.637, 3.168, 20.239], [9.97, 1.362, 14.739], [7.762, 5.717, 13.639], [4.783, 5.495, 14.732], [6.594, 8.802, 18.065], [5.327, 4.1, 14.51], [6.528, 3.646, 15.334], [5.866, 4.046, 13.077], [5.586, 8.994, 19.621], [3.648, 7.629, 15.311], [4.631, 1.205, 16.747], [8.825, 6.294, 18.883], [3.268, 8.775, 18.626], [2.6, 1.134, 13.902], [3.939, 0.408, 19.636], [3.21, 6.357, 20.036], [8.888, 10.1, 19.604], [1.894, 0.39, 17.029], [7.924, 3.955, 21.309], [2.267, 5.41, 15.265], [7.78, 6.603, 17.836], [6.163, 0.882, 14.47], [9.049, 0.957, 20.312], [4.316, 2.993, 14.786], [3.799, 5.674, 17.071], [3.012, 3.004, 17.457], [4.102, 9.414, 19.789], [1.089, 2.97, 15.744], [9.227, 6.74, 13.644]]}, "run_times": ["melt and quench of 2 cells with the learned potential PET-MAD, 64 runs (186 atoms): 2,482 to 6,458 s each on 4 vCPUs (AMD EPYC, Intel Xeon).", "r²SCAN relaxation, 127 runs (186 atoms): 178 to 1,046 s each on 16 vCPUs (AMD EPYC, Intel Xeon).", "HSE06 single point, 4 runs (186 atoms): 775 to 1,343 s each on 16 vCPUs (AMD EPYC, Intel Xeon)."]}